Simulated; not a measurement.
{"material": "Hf0.5Zr0.5O2 with uncompensated vacancies on 1.56% of the O sites, as a (001) film at 0% biaxial strain", "wanted": "its permittivity, stiffness and piezoelectric constants", "series": ["Hf0.5Zr0.5O2 with n uncompensated anion vacancies, in a cell of 32 formula units, as a (001) film at 0% strain: the number n changes", "Fluorite oxides with 1 uncompensated anion vacancy, in a cell of 32 formula units, as a (001) film at 0% strain: the host changes", "Hf0.5Zr0.5O2 with 1 uncompensated anion vacancy, in a cell of 32 formula units, as a (001) film: the strain changes"], "method": "Plane-wave PAW DFT in our DFT code, at 0 K, in a neutral periodic cell of 32 formula units, Hf16Zr16O63, with a smooth cutoff centred at 570 eV (510 in HSE06). Structures were searched with the learned potential PET-MAD, and relaxed on the forces of r²SCAN+rVV10. The cations are in one fixed quasi-random arrangement. Vacancies and guest anions are on the lowest sites that a search of each stress-free phase found. The search for the tetragonal phase leans against forms in which Hf and Zr lose their eighth bond, so such a form can lie lower. The film is a bulk cell with no surfaces, whose plane is held at this strain from the same composition's stress-free polar phase (positive is tensile). It can stretch and shear out of that plane. The other phases are clamped to that plane, each in the lowest of the orientations that fit it best. One that wasn't found may last in an orientation that fits less well. Values in r²SCAN, PBEsol and LDA are each relaxed again in that functional, on its own lattice. Gaps are between the last filled and the first empty level on four k-points that include Γ, after a search for lower electronic states, and HSE06's are on the r²SCAN+rVV10 structures. Optical permittivities and Born charges are by perturbation theory, on k-points that our DFT code refines. The ions' harmonic response, the stiffness and the Berry phases are by finite differences on the k-point (¼, ¼, ¼).", "definitions": "Permittivities are relative and at fixed strain, stiffnesses are at fixed field, and piezoelectric constants are the proper ones. All are those of one domain, with no part from moving walls, hopping defects or a change of phase. Axes 1, 2 and 3 are x, y and z, which lie along or near each cell's a, b and c. In the polar phase a is the long axis, and c points along the polarisation as counted from the fluorite structure. The tetragonal phase has a cell like the fluorite's, and its fourfold axis is that of its largest shift, which is usually a. d33f is along the normal of the film, with the plane across it clamped. A mean is a third of the trace. Stiffnesses are the slopes of the stress in the strained state, and C13 is that of σ3. The effective polar frequency is that at which one vibration with all the Born charges' strength would give the ions' part of the permittivity. The shifts are means along axis 3, for a field or a strain along it, and linearity is tested only there. Coordinations are Hoppe's effective ones.", "known_errors": ["Mean errors of r²SCAN+rVV10 against measurements at room temperature, with marks that were set beforehand: monoclinic and polar fluorites' static permittivity, 17% on 4 values (mark 25%); bulk yttria-stabilised zirconia's static permittivity, 21% on 4 values (mark 20%) and 44% on 1 change with doping, which misses; doped tetragonal and cubic films' static permittivity, 41% on 6 values (mark 25%), which misses; yttria-stabilised zirconia's optical permittivity, 9% on 1 value (mark 10%).", "For HfO2 and its alloys alone, the sizes were off by these amounts: static permittivity −31 to +145% (8 values).", "For ZrO2 and its alloys alone, the sizes were off by these amounts: static permittivity −11 to +27% (6 values); optical permittivity +9% (1 value).", "Laboratories differ by up to about half on these permittivities. Stiffnesses, piezoelectric constants, strained films and uncompensated vacancies weren't checked against measurements.", "Against denser k-meshes, in one or two doped cells, the semilocal permittivities, stiffnesses and e33 moved by 0.2% at most, and the shears' e by under 2%, but the one k-point splits tetragonal HfO2's two equal principal values by up to 6%.", "In 16 polar cells VASP, along our DFT code's patterns of shifts, differed on average by 2.9% in the ions' part of ε33, 3.7% in e33 and 0.6% in C33.", "In 3 doped hafnias, the standard deviation between two or three quasi-random arrangements was 0 to 2% in the monoclinic phase's mean static permittivity, 1 to 5% in the polar one's, 18 to 39% in the tetragonal one's and 7 to 43% in e33.", "In 5 doped zirconias, the standard deviation between two or three quasi-random arrangements was 0 to 1% in the monoclinic phase's mean static permittivity, 1 to 10% in the polar one's, 2 to 7% in the tetragonal one's and 3 to 32% in e33."], "phases": {"polar orthorhombic (Pca2₁)": {"mean_static_permittivity": {"r²SCAN+rVV10": 22.9, "r²SCAN": 23.6, "PBEsol": 24.2, "LDA": 22.8}, "static_permittivity_normal_to_the_film": {"r²SCAN+rVV10": 23.8, "r²SCAN": 24.6, "PBEsol": 24.6, "LDA": 23.1}, "static_permittivity_11_22_33": {"r²SCAN+rVV10": [20.2, 24.7, 23.8], "r²SCAN": [20.6, 25.6, 24.6], "PBEsol": [21.4, 26.6, 24.6], "LDA": [20.3, 25.0, 23.1]}, "mean_optical_permittivity": {"r²SCAN+rVV10": 5.09, "r²SCAN": 5.07, "PBEsol": 5.55, "LDA": 5.56}, "e33_C_per_m2": {"r²SCAN+rVV10": -1.69, "r²SCAN": -1.52, "PBEsol": -1.61, "LDA": -1.8}, "e31_C_per_m2": {"r²SCAN+rVV10": -1.52, "r²SCAN": -1.75, "PBEsol": -1.44, "LDA": -1.17}, "e32_C_per_m2": {"r²SCAN+rVV10": -1.63, "r²SCAN": -1.62, "PBEsol": -1.56, "LDA": -1.51}, "e15_C_per_m2": {"r²SCAN+rVV10": -0.22, "r²SCAN": -0.27, "PBEsol": -0.22, "LDA": -0.15}, "e24_C_per_m2": {"r²SCAN+rVV10": 0.68, "r²SCAN": 0.68, "PBEsol": 0.72, "LDA": 0.74}, "d33f_pm_per_V": {"r²SCAN+rVV10": -4.54, "r²SCAN": -4.03, "PBEsol": -4.49, "LDA": -4.92}, "C11_C22_C33_GPa": {"r²SCAN+rVV10": [392, 396, 373], "r²SCAN": [371, 395, 379], "PBEsol": [377, 379, 359], "LDA": [412, 397, 367]}, "C23_C13_C12_GPa": {"r²SCAN+rVV10": [126, 115, 154], "r²SCAN": [126, 108, 144], "PBEsol": [125, 115, 151], "LDA": [132, 131, 170]}, "C44_C55_C66_GPa": {"r²SCAN+rVV10": [93, 95, 134], "r²SCAN": [91, 89, 129], "PBEsol": [86, 89, 127], "LDA": [91, 98, 138]}, "gap_eV": {"r²SCAN+rVV10": 1.78, "r²SCAN": 1.76, "PBEsol": 1.43, "LDA": 1.4, "HSE06": 2.41}, "lattice_constants_A": {"r²SCAN+rVV10": [5.249, 5.04, 5.054], "r²SCAN": [5.264, 5.052, 5.07], "PBEsol": [5.241, 5.034, 5.047], "LDA": [5.197, 4.997, 5.004]}, "what_explains_them_in_r²SCAN+rVV10": {"angles_deg": [89.9, 90.0, 90.0], "volume_per_cation_site_A3": 33.43, "density_g_per_cm3": 8.264, "by_element": {"Hf": {"coordination": 6.8, "bond_A": 2.133, "bader_charge_e": 2.73, "mean_born_charge_e": 5.29, "shift_against_O_pm_per_MV_per_cm": 0.73, "shift_against_O_pm_per_percent_of_strain": -1.17}, "Zr": {"coordination": 6.5, "bond_A": 2.143, "bader_charge_e": 2.61, "mean_born_charge_e": 5.21, "shift_against_O_pm_per_MV_per_cm": 0.8, "shift_against_O_pm_per_percent_of_strain": -1.26}, "O": {"coordination": 3.4, "bond_A": 2.136, "bader_charge_e": -1.36, "mean_born_charge_e": -2.67}}, "mean_stress_in_the_plane_GPa": 0.0, "anions'_mean_polar_shift_A": 0.296, "vacancies'_and_guest_anions'_sites": [{"what": "anion vacancy", "bonded_sites": ["Zr", "Zr", "Zr", "Zr"]}], "effective_polar_frequency_per_cm": 312, "ions'_part_of_the_permittivity_33": {"linear": 18.9, "between fields of ±1 MV/cm": 18.9}, "with_the_ions_clamped": {"e33_C_per_m2": 0.65, "C33_GPa": 430}, "ions'_part_of_e33_C_per_m2": {"linear": -2.33, "between strains of ±0.5%": -2.34}}}, "tetragonal (P4₂/nmc)": {"orientation": "It has its fourfold axis in the film's plane.", "mean_static_permittivity": {"r²SCAN+rVV10": 67.8, "r²SCAN": 87.8, "PBEsol": 76.0, "LDA": 56.1}, "static_permittivity_normal_to_the_film": {"r²SCAN+rVV10": 93.6, "r²SCAN": 124.0, "PBEsol": 105.4, "LDA": 74.8}, "static_permittivity's_principal_values": {"r²SCAN+rVV10": [17.5, 84.7, 101.3], "r²SCAN": [17.5, 103.9, 142.0], "PBEsol": [18.7, 94.4, 114.9], "LDA": [18.8, 70.1, 79.3]}, "mean_optical_permittivity": {"r²SCAN+rVV10": 5.09, "r²SCAN": 5.06, "PBEsol": 5.56, "LDA": 5.6}, "gap_eV": {"r²SCAN+rVV10": 1.65, "r²SCAN": 1.66, "PBEsol": 1.32, "LDA": 1.25, "HSE06": 2.31}, "lattice_constants_A": {"r²SCAN+rVV10": [5.249, 5.04, 5.058], "r²SCAN": [5.264, 5.052, 5.071], "PBEsol": [5.241, 5.034, 5.05], "LDA": [5.197, 4.997, 5.006]}, "share_of_Hf_and_Zr_with_eight_bonds_of_those_that_vacancies_allow": {"r²SCAN+rVV10": 1.0, "r²SCAN": 1.0, "PBEsol": 1.0, "LDA": 1.0}, "what_explains_them_in_r²SCAN+rVV10": {"angles_deg": [90.2, 90.0, 90.0], "volume_per_cation_site_A3": 33.46, "density_g_per_cm3": 8.257, "by_element": {"Hf": {"coordination": 6.4, "bond_A": 2.133, "bader_charge_e": 2.74, "mean_born_charge_e": 5.34, "shift_against_O_pm_per_MV_per_cm": 3.81}, "Zr": {"coordination": 6.3, "bond_A": 2.148, "bader_charge_e": 2.62, "mean_born_charge_e": 5.26, "shift_against_O_pm_per_MV_per_cm": 3.37}, "O": {"coordination": 3.2, "bond_A": 2.14, "bader_charge_e": -1.36, "mean_born_charge_e": -2.69}}, "mean_stress_in_the_plane_GPa": 1.1, "anions'_mean_tetragonal_shift_along_a_b_c_A": [0.28, 0.0, 0.0], "vacancies'_and_guest_anions'_sites": [{"what": "anion vacancy", "bonded_sites": ["Zr", "Zr", "Zr", "Zr"]}], "effective_polar_frequency_per_cm": 166, "ions'_part_of_the_permittivity_33": {"linear": 88.3, "between fields of ±1 MV/cm": 86.5}}}, "monoclinic (P2₁/c)": {"orientation": "It has its long axis (when stress-free) along the film's normal and its twofold axis in the film's plane.", "mean_static_permittivity": {"r²SCAN+rVV10": 18.6, "r²SCAN": 18.9, "PBEsol": 19.4, "LDA": 18.5}, "static_permittivity_normal_to_the_film": {"r²SCAN+rVV10": 15.4, "r²SCAN": 15.7, "PBEsol": 16.0, "LDA": 15.2}, "static_permittivity's_principal_values": {"r²SCAN+rVV10": [15.0, 19.8, 20.8], "r²SCAN": [15.3, 20.3, 21.1], "PBEsol": [15.7, 20.7, 21.9], "LDA": [14.9, 19.6, 21.0]}, "mean_optical_permittivity": {"r²SCAN+rVV10": 4.94, "r²SCAN": 4.9, "PBEsol": 5.36, "LDA": 5.38}, "gap_eV": {"r²SCAN+rVV10": 1.74, "r²SCAN": 1.7, "PBEsol": 1.3, "LDA": 1.25, "HSE06": 2.38}, "lattice_constants_A": {"r²SCAN+rVV10": [5.249, 5.04, 5.247], "r²SCAN": [5.264, 5.052, 5.281], "PBEsol": [5.241, 5.034, 5.26], "LDA": [5.197, 4.997, 5.207]}, "what_explains_them_in_r²SCAN+rVV10": {"angles_deg": [98.6, 90.1, 90.0], "volume_per_cation_site_A3": 34.31, "density_g_per_cm3": 8.051, "by_element": {"Hf": {"coordination": 6.7, "bond_A": 2.127, "bader_charge_e": 2.72, "mean_born_charge_e": 5.23, "shift_against_O_pm_per_MV_per_cm": 0.42}, "Zr": {"coordination": 6.5, "bond_A": 2.136, "bader_charge_e": 2.6, "mean_born_charge_e": 5.13, "shift_against_O_pm_per_MV_per_cm": 0.43}, "O": {"coordination": 3.4, "bond_A": 2.131, "bader_charge_e": -1.35, "mean_born_charge_e": -2.63}}, "mean_stress_in_the_plane_GPa": -0.8, "vacancies'_and_guest_anions'_sites": [{"what": "anion vacancy", "bonded_sites": ["Zr", "Zr", "Zr", "Zr"]}], "effective_polar_frequency_per_cm": 352, "ions'_part_of_the_permittivity_33": {"linear": 10.7, "between fields of ±1 MV/cm": 10.7}}}}, "r²SCAN+rVV10_structure_of_the_polar_phase": {"cell_A": [[10.499, 0.0, 0.0], [0.0, 10.079, 0.0], [-0.001, 0.023, 10.108]], "fractional_positions": {"Hf": "0.9842 0.9913 0.9998; 0.9841 0.9907 0.5002; 0.0170 0.7603 0.2510; 0.9841 0.4917 0.4991; 0.0164 0.2589 0.7504; 0.7338 0.7576 0.4996; 0.7334 0.2590 0.4996; 0.5161 0.7582 0.7493; 0.5161 0.7589 0.2501; 0.4837 0.4913 0.9990; 0.4840 0.4912 0.4999; 0.5157 0.2597 0.7492; 0.2660 0.9913 0.2500; 0.2337 0.7598 0.0007; 0.2345 0.7589 0.4997; 0.2336 0.2586 0.9992", "Zr": "0.0157 0.7579 0.7501; 0.9872 0.4911 0.0035; 0.0143 0.2591 0.2488; 0.7658 0.9913 0.7488; 0.7665 0.9907 0.2521; 0.7344 0.7576 0.0008; 0.7664 0.4910 0.7512; 0.7665 0.4928 0.2493; 0.7329 0.2569 0.9989; 0.4836 0.9907 0.9996; 0.4846 0.9909 0.5005; 0.5157 0.2586 0.2505; 0.2653 0.9913 0.7500; 0.2655 0.4917 0.7499; 0.2660 0.4926 0.2499; 0.2333 0.2581 0.4995", "O": "0.8670 0.8564 0.8756; 0.8829 0.8544 0.6239; 0.8682 0.8538 0.3758; 0.8841 0.8549 0.1251; 0.9342 0.5883 0.8153; 0.8162 0.5877 0.5654; 0.9359 0.5906 0.3191; 0.8166 0.5851 0.0661; 0.8691 0.3543 0.8802; 0.8831 0.3533 0.6235; 0.8665 0.3526 0.3679; 0.9344 0.0896 0.8186; 0.8159 0.0886 0.5655; 0.9360 0.0872 0.3192; 0.8186 0.0919 0.0719; 0.6162 0.8933 0.8743; 0.6333 0.8925 0.6246; 0.6167 0.8937 0.3752; 0.6331 0.8938 0.1250; 0.6841 0.6607 0.8177; 0.5667 0.6595 0.5686; 0.6854 0.6644 0.3174; 0.5663 0.6583 0.0704; 0.6155 0.3948 0.8745; 0.6330 0.3941 0.6245; 0.6167 0.3949 0.3759; 0.6374 0.3922 0.1246; 0.6841 0.1616 0.8153; 0.5663 0.1613 0.5682; 0.6841 0.1602 0.3203; 0.5648 0.1593 0.0684; 0.3667 0.8535 0.8743; 0.3831 0.8531 0.6244; 0.3669 0.8543 0.3742; 0.3821 0.8541 0.1251; 0.4353 0.5889 0.8187; 0.3167 0.5892 0.5668; 0.4358 0.5894 0.3185; 0.3162 0.5895 0.0662; 0.3673 0.3541 0.8745; 0.3839 0.3550 0.6243; 0.3670 0.3562 0.3745; 0.3841 0.3559 0.1233; 0.4347 0.0891 0.8163; 0.3155 0.0881 0.5667; 0.4341 0.0880 0.3169; 0.3140 0.0890 0.0677; 0.1167 0.8950 0.8760; 0.1332 0.8935 0.6240; 0.1178 0.8957 0.3753; 0.1328 0.8974 0.1252; 0.1849 0.6612 0.8202; 0.0675 0.6589 0.5672; 0.1854 0.6629 0.3179; 0.0668 0.6636 0.0706; 0.1179 0.3934 0.8739; 0.1317 0.3944 0.6241; 0.1158 0.3955 0.3745; 0.1331 0.3938 0.1242; 0.1846 0.1616 0.8179; 0.0657 0.1590 0.5702; 0.1852 0.1615 0.3157; 0.0632 0.1635 0.0639"}}, "run_times": ["one phase's search with PET-MAD, and its r²SCAN+rVV10 relaxations in our DFT code, 3 runs (96 atoms): 60 to 85 s each on 4 vCPUs (AMD EPYC).", "r²SCAN+rVV10 single points in our DFT code with a vacancy on each distinct site, and relaxations with steps from PET-MAD, 3 runs (95 atoms): 2,532 to 3,809 s each on 4 vCPUs (AMD EPYC).", "one phase's r²SCAN+rVV10 relaxations in our DFT code as a clamped film, with starts and steps from PET-MAD, 3 runs (95 atoms): 269 to 941 s each on 8 vCPUs (AMD EPYC, Intel Xeon).", "r²SCAN+rVV10 relaxations and responses to fields and strains, for 3 phases, in our DFT code (95 atoms): 3,541 s on 16 vCPUs (AMD EPYC).", "the phases relaxed again in r²SCAN, in our DFT code, with steps from PET-MAD (95 atoms): 503 s on 8 vCPUs (AMD EPYC).", "r²SCAN relaxations and responses to fields and strains, for 3 phases, in our DFT code (95 atoms): 1,698 s on 16 vCPUs (AMD EPYC).", "the phases relaxed again in PBEsol, in our DFT code, with steps from PET-MAD (95 atoms): 425 s on 8 vCPUs (Intel Xeon).", "PBEsol relaxations and responses to fields and strains, for 3 phases, in our DFT code (95 atoms): 1,621 s on 16 vCPUs (Intel Xeon).", "the phases relaxed again in LDA, in our DFT code, with steps from PET-MAD (95 atoms): 456 s on 8 vCPUs (Intel Xeon).", "LDA relaxations and responses to fields and strains, for 3 phases, in our DFT code (95 atoms): 1,402 s on 16 vCPUs (AMD EPYC).", "HSE06 single points in our DFT code, with a search for lower electronic states (95 atoms): 910 s on 16 vCPUs (AMD EPYC)."]}